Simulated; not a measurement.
{"formula": "Cu2C3S3", "space_group": "P-1", "property": "surface energy and work function", "of": {"face": "(1 1 1)", "termination": "Cu, with Cu2C6S6 at 1.10 Å beneath it as cut"}, "method": {"name": "r²SCAN on a slab", "program": "dft", "known_error": "In our r²SCAN tests, work functions were 0.2 eV too low on average and up to 0.7 (37 faces of 16 crystals), and five elements' mean surface energies within 21% of measurement; compounds' are untested."}, "notes": ["The surface stress is rough: in our test on one face of a metal, it went from 0.8 to 1.9 N/m with the mesh and the thickness.", "The cut breaks 3.0 Cu–S (2.24 Å) and 1.5 Cu–Cu (2.88 Å) bonds per nm², for the two new faces together.", "The slab is bare and stoichiometric. A learned potential (PET-OMat) chose its cut and starting positions, from which r²SCAN relaxed it, with its middle held. A reconstruction may have been missed, and no other thickness was tried.", "The remaining notes are on the crystal's structure and ground state.", "r²SCAN puts Cu's and Ag's filled d levels too high, so such a compound's gap is typically 0.6 to 1.1 eV too narrow, and can close."], "caution": "Some of these results are doubtful; see the notes after them.", "structure": {"cell": {"a": 3.878, "b": 8.24, "c": 8.318, "alpha": 63.42, "beta": 83.74, "gamma": 83.48}, "sites": [["Cu", "1a", 0, 0, 0], ["Cu", "1f", 0.5, 0, 0.5], ["Cu", "2i", 0.2037, 0.6289, 0.4761], ["C", "2i", 0.306, 0.5927, 0.09], ["C", "2i", 0.3808, 0.6832, 0.9039], ["C", "2i", 0.4288, 0.4109, 0.1848], ["S", "2i", 0.0436, 0.7063, 0.1981], ["S", "2i", 0.2358, 0.9118, 0.7845], ["S", "2i", 0.3563, 0.2994, 0.4208]], "relaxed_in": "r²SCAN", "starting_structure": "a calculated one from the Open Quantum Materials Database", "slab": {"atoms": 48, "thickness_A": 10.7, "surface_cell": {"a": 8.7, "b": 8.7, "gamma": 119.4}}}, "values": {"surface_energy_J_per_m2": 0.16, "work_function_eV": 5.13, "tensile_surface_stress_averaged_over_directions_N_per_m": 0.2, "outer_atoms_move_out_from_slab_middle_A": {"Cu": -0.67}}, "ground_state": {"method": "r²SCAN", "program": "dft", "energy_above_hull_meV_per_atom": 177, "magnetic_order": "none"}, "notes_on_the_results": {"notes": ["The atoms of so soft a crystal can stay where the learned potential left them, with forces under the limit, so the outer atoms' moves are unsure."]}, "run_times": {"this_property": ["The learned potential PET-OMat, first guess at the structure, which DFT may not use (16 atoms): 12 s on 4 vCPUs (AMD EPYC).", "The learned potential PET-OMat, screening and relaxations of candidate slabs, 3 runs (at most 112 atoms): from 3.9 min (1 face) to 11 min (12 faces) on 16 vCPUs, summing to 19 min.", "r²SCAN relaxation in a fixed cell, 5 runs (cell with vacuum): from 56 s (48 atoms, 25 k-points, 6 steps) to 2.2 min (96 atoms, 15 k-points, 6 steps) on 16 vCPUs (AMD EPYC), summing to 8.1 min.", "r²SCAN single point, 10 runs: from 32 s (16 atoms, 931 k-points) to 1.9 min (96 atoms, 28 k-points, cell with vacuum) on 16 vCPUs (AMD EPYC), summing to 12 min.", "Together these used 10 vCPU-hours.", "These runs were for 5 cuts of its faces together."]}}